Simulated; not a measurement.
{"step": "IrCl* → Ir* + Cl*", "covered_by": "O*, 10 in the cell, or 9.7 a nm²", "face": "Ir(111)", "about": "Part of a network of reactions for the thermal atomic layer deposition of Ir on itself. The slab was cut from the crystal at rev-vdW-DF2's lattice (a = 3.859 Å), and is 11.1 Å thick, with its lowest 67% of atoms held. In rev-vdW-DF2's tests of this slab with Cl, CO and an adatom, a finer k-mesh than the energies' moved an energy of adsorption by up to 0.02 eV (1.0%), a wider cell (where the site was the same) by 0.05 eV (2.3%), and more held layers by 0.06 eV (2.9%), where the percentages are of those energies' mean size.", "method": "Plane-wave PAW DFT in our DFT code. rev-vdW-DF2 made the structures and vibrations, from starts that learned potentials proposed, and r²SCAN+rVV10, optB88-vdW and RPBE are single points on those structures. optB88-vdW is close kin to rev-vdW-DF2, so their agreement shows little. RPBE has no dispersion, so it binds large fragments too weakly, to the slab and to each other. A star marks what is adsorbed. Energies are electronic, with no zero-point energy unless they say so. PET-MAD ran with D3 dispersion. The slab is Ir96, with its lowest 64 atoms held, in a cell of 1.03 nm² by 30 Å, with a dipole correction. Its k-mesh is 2×2 shifted for structures and 3×3 shifted for energies, which are extrapolated from a Gaussian smearing of 0.2 eV. Each energy had a search for lower electronic states. rev-vdW-DF2's also tested for a magnet, and the other methods have spin only where it found one. In a bond or a structure the slab's atoms are marked (s) and the layer's (l), and z is from the slab's highest atom under the layer alone. Atoms count as bonded within 1.22 times the sum of their covalent radii plus 0.1 Å, and hollows of different stacking aren't told apart. Wavenumbers are with the slab held still, so by the reduced mass the stretch of a bond to one of its atoms is too low, by up to about half where that atom is much the lighter. The layer is held still too, so the stretch of a heavy atom's bond to one of its light atoms can be several times too low. The layer's copies are spectators, and whatever the equation names is added to them. Every structure has that same count, which stay whole on the slab but are arranged anew, and its energy is taken against the layer alone, as its own search arranged it, which needn't be the lowest way. What is added can squeeze the spectators into the rest of a small cell, which can cost more than on a wide face at this coverage. Only a metal atom that is added, bare or in a complex, may bond to spectators, and not if one of its ligands is their like. Any other bond to one counts as another species, and so as another step. Whether such a layer would form, or last at a process's temperature, isn't tested here. Each reactant and product is at its lowest found, in a cell of its own with the whole layer.", "the_layer_alone_in_rev-vdW-DF2": {"copies_by_their_bonds": {"O to 3 Ir": 10}}, "search": "The learned potential PET-MAD began 18 scans and 40 guesses with the bonds half made, tried tops in 96 further arrangements of the spectators, and refined the lowest. DFT tried 3 of its lowest paths, and a lower one may exist. Moves between sites, of the spectators too, are taken to be faster than the step.", "known_errors": ["Against 15 barriers of small molecules on Ru, Rh, Ir and NiAl, derived from measurements (three are those of functionals that match molecular beams, one of them RPBE), the mean absolute error was 0.41 eV (46% of the mean size) in rev-vdW-DF2, 0.50 (55%) in r²SCAN+rVV10, 0.35 (39%) in optB88-vdW and 0.16 (18%) in RPBE. On average rev-vdW-DF2 put the 7 from the gas 0.56 eV (77%) too low, the 5 splittings on the surface 0.29 eV (31%) too low and the 3 recombinations 0.28 eV (22%) too high. In rev-vdW-DF2, 29 differences between them of over 0.2 eV (0.87 on average) were 58% off, and 86% had the right sign. So rev-vdW-DF2 missed our pass mark (0.2 eV and 25%, with differences under 50% off and 85% right in sign). RPBE met it. Trends between faces are barely tested. No measured case had a halogen, a precursor or a large ligand, or was on Mo or a silicide.", "In all 26 whole reactions that were checked against tabulated enthalpies (of metal halides, carbonyls and RuO₄), all four methods put the way from the gaseous precursor to the film too far uphill, by a mean 1.6 to 1.9 eV a molecule (47% to 57% of the mean size). Their spread doesn't show this error, and how it's shared among the steps is unknown.", "That check is of clean faces. Among spectators only two values were checked, water's binding among O on Ru and CO's barrier to burning among O on Rh (with 0.44 of a layer, against the measured 0.5), and the mean absolute error was 0.18 eV (20% of the mean size) in rev-vdW-DF2, 0.33 (37%) in r²SCAN+rVV10, 0.18 (21%) in optB88-vdW and 0.27 (30%) in RPBE. These are too few for a pass.", "A lower arrangement may exist. A fragment that is no step's reactant has seldom had such a start.", "Of 161 random states and tops on covered faces, a search twice as long from another seed found one lower by over 0.1 eV for 29 (18%), by 1.12 eV at most, and only a higher one for 25. It found one for 1 of the 2 that had none.", "In 14 random cases with no spin in the narrower cells, VASP's r²SCAN+rVV10 gave the saddles' heights over their two ends within 0.008 eV of this program's on average (1.0% of their mean size), and 0.04 eV at worst."], "outcome": "The top is a saddle that was converged on DFT's forces, with a negative curvature along its mode. DFT relaxations from its two sides gave the structures before and after it. Those could stop at 0.05 eV/Å, so either may be a shelf and no true minimum.", "top_above_the_reactants_eV": {"covered": {"rev-vdW-DF2": 2.17, "r²SCAN+rVV10": 2.08, "optB88-vdW": 2.27, "RPBE": 2.62, "range": "0.54 eV, 24% of their mean size (0.19 eV without RPBE)"}, "clean": {"rev-vdW-DF2": 1.1, "r²SCAN+rVV10": 1.14, "optB88-vdW": 1.09, "RPBE": 1.41}}, "top_above_the_products_eV": {"covered": {"rev-vdW-DF2": 1.57, "r²SCAN+rVV10": 1.46, "optB88-vdW": 1.59, "RPBE": 1.75, "range": "0.29 eV, 18% of their mean size (0.13 eV without RPBE)"}, "clean": {"rev-vdW-DF2": 0.24, "r²SCAN+rVV10": 0.29, "optB88-vdW": 0.18, "RPBE": 0.16}}, "reaction_energy_eV": {"covered": {"rev-vdW-DF2": 0.6, "r²SCAN+rVV10": 0.62, "optB88-vdW": 0.68, "RPBE": 0.87, "range": "0.27 eV, 39% of their mean size (0.08 eV without RPBE)", "signs": "agree"}, "clean": {"rev-vdW-DF2": 0.87, "r²SCAN+rVV10": 0.85, "optB88-vdW": 0.91, "RPBE": 1.25}}, "rise_of_the_top_from_the_clean_face_eV": {"rev-vdW-DF2": 1.38, "r²SCAN+rVV10": 1.44, "optB88-vdW": 1.36, "RPBE": 1.45, "range": "0.09 eV, 6% of their mean size (0.08 eV without RPBE)", "signs": "agree"}, "rates": {"about": "By transition-state theory, at kT/h over the highest in free energy of the top and the two sides, with no tunnelling, diffusion or count of equivalent paths. Where two fragments meet, a constant is per site, and is to be multiplied by both coverages. The adsorbate's atoms vibrate harmonically on a rigid slab, with imaginary modes and those under 50 cm⁻¹ raised to that, which understates the entropy of what is loosely bound. They leave out the layer's own vibrations and the entropy of its arrangements.", "°C": [200, 300, 400], "forward": {"rev-vdW-DF2_zero_point_change_to_the_top_eV": -0.01, "rev-vdW-DF2_prefactor_over_the_top_at_300_°C_per_s": "1.8e+12", "log10_rate_constant_per_s": {"rev-vdW-DF2": [-10.7, -6.7, -3.9], "r²SCAN+rVV10": [-9.8, -6.0, -3.2], "optB88-vdW": [-11.8, -7.6, -4.6], "RPBE": [-15.5, -10.7, -7.2], "range": [5.7, 4.7, 4.0], "range_without_RPBE": [2.0, 1.6, 1.4]}}, "backward": {"rev-vdW-DF2_zero_point_change_to_the_top_eV": -0.01, "rev-vdW-DF2_prefactor_over_the_top_at_300_°C_per_s": "3.3e+12", "log10_rate_constant_per_s": {"rev-vdW-DF2": [-4.1, -1.2, 0.8], "r²SCAN+rVV10": [-2.9, -0.2, 1.7], "optB88-vdW": [-4.3, -1.3, 0.7], "RPBE": [-6.0, -2.7, -0.5], "range": [3.1, 2.5, 2.2], "range_without_RPBE": [1.4, 1.1, 1.0]}}}, "in_rev-vdW-DF2": {"apart": {"IrCl*": "Ir to 1 Ir; Ir to a spectator's O (×2)", "Ir*": "Ir to 2 Ir; Ir to a spectator's O (×2)", "Cl*": "Cl to 1 Ir"}, "along_the_path": {"before": {"eV_against_the_top_on_the_structures_mesh": -0.47, "parting_Ir1–Cl2_Å": 2.35, "bonded": "Ir to 3 Ir; Cl to 1 Ir; Ir to a spectator's O"}, "top": {"eV_against_the_top_on_the_structures_mesh": 0.0, "parting_Ir1–Cl2_Å": 3.28, "bonded": "Ir to 3 Ir; Cl to 1 Ir; Ir to a spectator's O"}, "after": {"eV_against_the_top_on_the_structures_mesh": -1.65, "parting_Ir1–Cl2_Å": 3.52, "bonded": "Ir to 3 Ir; Cl to 1 Ir; Ir to a spectator's O (×2)"}}, "at_the_top": {"bonds_to_the_slab_Å": {"Ir1–Ir(s)": [2.49, 2.59, 2.81], "Cl2–Ir(s)": [2.34]}, "bader_charge_e": 0.26, "bader_charges_e": {"Ir1": 0.6, "Cl2": -0.34}, "work_function_eV": {"the_layer_alone": 6.36, "with_it": 6.05}, "wavenumbers_cm-1": "69 93 135 137 188 279", "to_the_nearest_spectators_Å": ["Ir1–O(l) 1.82", "Ir1–O(l) 2.54", "Ir1–O(l) 3.00"], "structure_Å": "Ir1 0.00 0.00 1.98; Cl2 -0.21 3.26 2.27; Ir(s) 1.07 0.83 -0.11; Ir(s) -0.32 -1.56 -0.06; Ir(s) -1.73 0.84 -0.07; Ir(s) -0.31 3.16 -0.06; O(l) -1.66 0.76 1.94; O(l) 1.04 -2.22 1.33; O(l) -1.69 -2.36 1.23"}}, "doubts": ["Some of these results are doubtful; see the notes after them."], "notes_on_the_results": {"doubts": ["On a rigid slab the saddle has no imaginary mode, so its lowest one is left out of the rates."]}, "run_times": ["a search for a fragment's layers with the learned potential PET-MAD (114 atoms): 1,346 s on 16 vCPUs (AMD EPYC).", "anneals by molecular dynamics, and relaxations with a learned potential, and not DFT (106 atoms): 139 s on one shared H100.", "relaxations with a learned potential, and not DFT (106 atoms): 1 s on one shared H100.", "rev-vdW-DF2 relaxation of a slab in our DFT code, 5 runs (106 atoms): 68 to 512 s each on 16 vCPUs (AMD EPYC, Intel Xeon).", "rev-vdW-DF2 single point on a slab in our DFT code, with a search for lower electronic states, 4 runs (106 to 108 atoms): 38 to 1,109 s each on 16 vCPUs (AMD EPYC, Intel Xeon).", "a search for a fragment's poses with the learned potential PET-MAD (98 atoms): 146 s on 16 vCPUs (AMD EPYC).", "a search for a step's saddles with the learned potential PET-MAD, 2 runs (98 to 108 atoms): 763 to 3,805 s each on 16 vCPUs (AMD EPYC).", "a search for a fragment's poses among spectators with the learned potential PET-MAD (108 atoms): 300 s on 16 vCPUs (AMD EPYC).", "rev-vdW-DF2 search for a saddle and its ends in our DFT code, with the learned potential PET-MAD choosing the steps (108 atoms): 2,969 s on 16 vCPUs (AMD EPYC).", "r²SCAN+rVV10 single point on a slab in our DFT code, with a search for lower electronic states, 2 runs (106 to 108 atoms): 388 to 569 s each on 16 vCPUs (Intel Xeon).", "optB88-vdW single point on a slab in our DFT code, with a search for lower electronic states, 2 runs (106 to 108 atoms): 203 to 225 s each on 16 vCPUs (Intel Xeon).", "RPBE single point on a slab in our DFT code, with a search for lower electronic states, 2 runs (106 to 108 atoms): 136 to 174 s each on 16 vCPUs (Intel Xeon).", "rev-vdW-DF2 force constants of an adsorbate by finite differences in our DFT code (108 atoms): 293 s on 16 vCPUs (AMD EPYC)."]}